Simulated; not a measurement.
{"formula": "Ca2HfZrO6", "space_group": "P2_1/c", "property": "Seebeck coefficient against doping and temperature", "of": {"carriers": "electrons"}, "method": {"name": "Boltzmann equation at a constant relaxation time, on HSE06's bands with spin–orbit coupling, as our own script fitted them to its levels and r²SCAN's", "program": "The DFT code and BoltzTraP2 26.3.1", "known_error": "In our only tests with gaps over 1 eV in r²SCAN, on three oxides and TiCoSb, whose gaps reach 2.2 eV, it fell short of all 14 measured coefficients, typically by a third."}, "notes": ["BoltzTraP2 interpolated the bands from 199 k-points that symmetry leaves distinct, and misses further points near the edges by about 2 meV.", "Each mass is that of one parabolic band with as many electrons and the same conductivity or Seebeck coefficient.", "The values without an axis are for grains of all orientations side by side. In so low a symmetry the axes are the conductivity's principal ones, which are found anew at each doping and temperature.", "While one sign of carrier conducts, the coefficient depends on how the relaxation time changes with energy, and not on its length. The second set of values has scattering in proportion to the density of states, which in doped crystals missed measurements by more, nearly always falling short, and sometimes had the wrong sign.", "Doping only moves the Fermi level in the static crystal's bands, which is crude at 10²¹ per cm³. Phonon drag and polarons are left out, and whether the crystal can be so doped or so heated isn't calculated.", "The remaining notes are on the crystal's structure and ground state.", "The gap in r²SCAN is typically 20 to 30% too narrow, by our tests."], "values": {"net_doping_per_cm3": [1e+18, 1e+19, 1e+20, 1e+21], "seebeck_coefficient_microvolt_per_K": {"300 K": [-482, -288, -130, -72], "600 K": [-622, -426, -248, -128], "900 K": [-714, -517, -326, -167]}, "seebeck_coefficient_with_scattering_by_density_of_states_microvolt_per_K": {"300 K": [-414, -222, -64, -18], "600 K": [-515, -319, -138, -47], "900 K": [-590, -393, -205, -80]}, "seebeck_coefficient_by_axis_microvolt_per_K": {"best conducting": {"300 K": [-489, -295, -134, -62], "600 K": [-618, -422, -240, -114], "900 K": [-700, -502, -311, -151]}, "second": {"300 K": [-473, -280, -123, -80], "600 K": [-621, -426, -251, -140], "900 K": [-723, -526, -337, -179]}, "third": {"300 K": [-482, -288, -133, -77], "600 K": [-631, -435, -257, -134], "900 K": [-725, -527, -337, -174]}}, "conductivity_over_relaxation_time_1e18_per_ohm_m_s": {"300 K": [0.03, 0.3, 2.8, 24], "600 K": [0.027, 0.27, 2.6, 23], "900 K": [0.024, 0.24, 2.4, 22]}, "conductivity_over_relaxation_time_by_axis_1e18_per_ohm_m_s": {"best conducting": {"300 K": [0.037, 0.37, 3.6, 28], "600 K": [0.034, 0.34, 3.3, 27], "900 K": [0.03, 0.29, 2.9, 25]}, "second": {"300 K": [0.031, 0.3, 2.6, 23], "600 K": [0.025, 0.25, 2.4, 23], "900 K": [0.024, 0.24, 2.3, 23]}, "third": {"300 K": [0.023, 0.23, 2.1, 20], "600 K": [0.021, 0.21, 2.0, 20], "900 K": [0.02, 0.2, 2.0, 19]}}, "fermi_level_above_the_conduction_band_bottom_eV": {"300 K": [-0.08, -0.02, 0.07, 0.25], "600 K": [-0.22, -0.1, 0.03, 0.22], "900 K": [-0.41, -0.23, -0.04, 0.19]}, "conductivity_mass_in_electron_masses": {"300 K": [0.93, 0.94, 1.0, 1.2], "600 K": [1.1, 1.1, 1.1, 1.2], "900 K": [1.2, 1.2, 1.2, 1.3]}, "seebeck_mass_in_electron_masses": {"300 K": [0.91, 0.93, 1.1, 2.5], "600 K": [1.4, 1.4, 1.5, 2.5], "900 K": [1.8, 1.9, 1.9, 2.4]}, "highest_power_factor_over_relaxation_time_1e10_W_per_m_K2_s": {"300 K": 12, "600 K": 38, "900 K": 63}, "doping_at_that_power_factor_per_cm3": {"300 K": 1e+21, "600 K": 1e+21, "900 K": 1e+21}, "seebeck_coefficient_at_that_power_factor_microvolt_per_K": {"300 K": -72, "600 K": -128, "900 K": -167}, "with_a_coefficient_of_at_least_100_microvolt_per_K": {"highest_power_factor_over_relaxation_time_1e10_W_per_m_K2_s": {"300 K": 6.1}, "doping_at_that_power_factor_per_cm3": {"300 K": 2e+20}, "seebeck_coefficient_at_that_power_factor_microvolt_per_K": {"300 K": -101}}, "gap_of_these_bands_eV": 5.83}, "structure": {"cell": {"a": 5.567, "b": 5.753, "c": 9.737, "beta": 124.85}, "sites": [["Ca", "4e", 0.2367, 0.051, 0.7501], ["Hf", "2a", 0, 0, 0], ["Zr", "2d", 0.5, 0, 0.5], ["O", "4e", 0.1407, 0.2016, 0.4436], ["O", "4e", 0.2449, 0.6998, 0.444], ["O", "4e", 0.3549, 0.0401, 0.2489]], "relaxed_in": "r²SCAN", "starting_structure": "a calculated one from the Alexandria database"}, "ground_state": {"method": "r²SCAN", "program": "dft", "energy_above_hull_meV_per_atom": 0, "magnetic_order": "none"}, "notes_on_the_results": {"notes": ["The bands are r²SCAN's, corrected by a fit to HSE06's own levels at 38 k-points. Near the edges the fit misses a point that is left out of it by about 5 meV, on average.", "The bands have a gap of 5.83 eV, against a gap of 4.74 eV in r²SCAN with spin–orbit coupling.", "Within 0.3 eV of their bottom, the conduction bands have minima at Γ (one valley), at Γ (one valley, 0.14 eV higher), at Γ (one valley, 0.25 eV higher) and at the zone-boundary point k = (0.5, 0.5, −0.5) (one valley, 0.30 eV higher). Here k is in the reciprocal axes of the conventional cell. Valleys with a barrier of under 15 meV between them count as one.", "The highest power factor is sought among the dopings of 10¹⁷ to 10²¹ per cm³ that give the coefficient the carriers' own sign, and leave the Fermi level within 0.5 eV of the gap. At 300, 600 and 900 K it is still rising at one of those limits. At 300 K its coefficient is under 100 μV/K in size, so the carriers' own conduction of heat would leave a poor thermoelectric."]}, "run_times": {"this_property": ["r²SCAN+SOC single point with band energies, 6 runs (20 atoms, 36 k-points): from 24 s (bands at 8 k-points) to 81 s (bands at 64 k-points) on 16 vCPUs (Intel Xeon), summing to 5.1 min.", "Gaussian-process model of a hybrid's correction to the bands, 3 runs: 1 to 2 s each on 4 vCPUs (AMD EPYC), summing to 5 s.", "HSE06+SOC single point with band energies, 4 runs (20 atoms, 18 k-points, light settings): from 90 s (bands at 6 k-points) to 2.3 min (bands at 9 k-points) on 32 vCPUs (Intel Xeon), summing to 7.4 min.", "BoltzTraP2, band interpolation and Boltzmann transport (20 atoms, 22 bands, 199 irreducible k-points): 6 s on 4 vCPUs (AMD EPYC).", "BoltzTraP2, band interpolation and search for valleys (20 atoms, 22 bands, 199 irreducible k-points): 3 s on 4 vCPUs (AMD EPYC).", "Together these used 5.3 vCPU-hours."]}}